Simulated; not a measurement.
{"formula": "FeAl0.233Si0.767", "space_group": "Pm-3m", "property": "random alloy", "of": {"alloy": "FeAl1-xSix", "x": 0.767}, "method": {"name": "r²SCAN on a special quasirandom cell of 60 atoms, at 0 K and without the entropy of mixing", "program": "The DFT code, and icet 4.0 for the arrangement", "known_error": "We have no test on such alloys, and in our tests on eight alloys of two metals, the mixing energy missed the measured or fitted one by 17 meV per atom on average, and by 48 in Cu–Au."}, "notes": ["The cell's spins were started in the antiferromagnetic order that was found for FeAl. No other start was tried, so a lower state may exist, and a real alloy's spins may be disordered. The mixing energy is taken from each end member's own lowest state, which for FeSi has no moments.", "The distances are means over each shared site's 8 nearest atoms.", "The formation energy is relative to ferromagnetic bcc Fe, fcc Al and diamond Si.", "Our list of phases has no other structure of this formula, so none was compared.", "r²SCAN puts the magnetic metals Cr, Fe and Co too low in energy beside many of their compounds, so one that has been made can seem unstable, most of all where that element is among its competing phases. In our tests, the formation energies of CoSb, Co₂P, Zr₂Co, HfCo₂, FeGe, FeSi and Cr₃Si lay about 0.1 to 0.2 eV per atom above measured ones, but those of Pt's alloys with Cr or Fe (CrPt₃, FePt, FePt₃ and Fe₃Pt) lay about as far below."], "values": {"mixing_energy_meV_per_atom": -41.9, "interaction_parameter_eV_per_shared_site": -0.468, "formation_energy_eV_per_atom": -0.295, "net_spin_moment_μB_per_atom": 0.0, "density_g_per_cm3": 6.7, "volume_Å3_per_atom": 10.37, "volume_above_vegards_law_percent": -3.0, "mean_nearest_neighbour_distances_Å": {"Fe–Al": 2.42, "Fe–Si": 2.37}}, "structure": {"cell": {"a": 2.748}, "sites": [["Fe", "1a", 0, 0, 0], [{"Al": 0.233, "Si": 0.767}, "1b", 0.5, 0.5, 0.5]], "relaxed_in": "r²SCAN", "starting_structure": "one between the relaxed FeAl and FeSi, both begun in the structure of FeAl, which is a measured one from the Crystallography Open Database"}, "ground_state": {"method": "r²SCAN", "program": "dft", "energy_above_hull_meV_per_atom": 3}, "notes_on_the_results": {"notes": ["Among measured and predicted phases the hull is of Fe6AlSi5 (Immm), Fe3Al4 (C2/m) and Fe2Al (P-3m1), and lies 45 meV per atom below the end members in this structure, from which the mixing energy is taken.", "The mixing energy takes the end members on the cell's own k-points, and would be −41.8 meV per atom with them on their usual meshes. In our tests on small cells of metals, the k-points left errors of up to 4 meV per atom in the mixing energy.", "The cell ended with next to no moment.", "The structure is the supercell's average, in FeAl's symmetry, and the atoms lie up to 0.09 Å from its sites. A learned potential took the relaxation's first steps, and DFT finished it."]}, "run_times": {"this_property": ["r²SCAN single point, 43 runs: from 2 s (2 atoms, 3,456 k-points, light settings) to 17 s (16 atoms, 288 k-points, spin-polarised, light settings) on 4 vCPUs, summing to 5.8 min.", "r²SCAN single point, 3 runs: from 13 s (4 atoms, 2,250 k-points, spin-polarised) to 4.2 min (60 atoms, 150 k-points) on 16 vCPUs (AMD EPYC), summing to 4.7 min.", "r²SCAN relaxation, 9 runs: from 6 s (2 atoms, 4,000 k-points, spin-polarised, 5 steps) to 14 s (4 atoms, 4,056 k-points, spin-polarised, 7 steps) on 4 vCPUs, summing to 90 s.", "r²SCAN relaxation, 8 runs: from 5 s (4 atoms, 784 k-points, spin-polarised, 10 steps) to 5.5 min (60 atoms, 72 k-points, spin-polarised, 5 steps) on 16 vCPUs (AMD EPYC), summing to 11 min.", "r²SCAN single point, 7 runs (2 atoms, spin-polarised): from 1 s (500 k-points) to 7 s (3,456 k-points, light settings) on 4 vCPUs, summing to 21 s.", "r²SCAN relaxation (2 atoms, 3,456 k-points, spin-polarised, 5 steps): 18 s on 4 vCPUs (Intel Xeon 6975P-C).", "r²SCAN single point with band energies, 5 runs: from 6 s (2 atoms, 1,960 k-points, bands at 14 k-points) to 11 s (2 atoms, 1,960 k-points, bands at 2,655 k-points) on 4 vCPUs (AMD EPYC), summing to 43 s.", "The learned potential PET-OMat, first guess at the structure, which DFT may not use (4 atoms): 10 s on 4 vCPUs (AMD EPYC).", "The learned potential PET-OMat, relaxations of the shaken end members, with the choice of their supercell (60 atoms): 20 s on 4 vCPUs (AMD EPYC).", "icet and the learned potential PET-OMat, search for a special quasirandom structure, and its relaxation to start DFT from (60 atoms): 22 s on 4 vCPUs (AMD EPYC).", "Together these used 4.9 vCPU-hours.", "Its runs, timed or not, include those on its pure end members."]}}